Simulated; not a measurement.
{"formula": "BaY2Se4", "space_group": "Cmcm", "property": "Bader charges", "method": {"name": "r²SCAN+rVV10, with Bader's analysis of the density", "program": "our DFT code", "known_error": "In our tests on over 100 crystals, our DFT code's and VASP's mean charges of an element differed by 0.01 e in the median, and by about 0.3 e at most, in perchlorates, where our DFT code's match a calculation with all the electrons."}, "notes": ["Sites are numbered by element in the order of the structure's list, and are given only where an element's atoms differ by 0.05 e or more.", "A Bader charge is not an oxidation state: in a salt it's usually smaller, and in an alloy it also counts how the atoms share the space.", "Our own script averages the atoms' charges, and gives any maximum of the density on a bond between two like atoms of a non-metal or metalloid to those atoms.", "The remaining notes are on the crystal's structure and ground state.", "The gap in r²SCAN+rVV10 is typically 20 to 30% too narrow, by our tests."], "caution": "The crystal's structure or ground state is in some doubt; see the notes after the results.", "structure": {"cell": {"a": 4.185, "b": 13.632, "c": 14.139}, "sites": [["Ba", "4c", 0, 0.1102, 0.25], ["Y", "8f", 0, 0.3651, 0.0666], ["Se", "4a", 0, 0, 0], ["Se", "4c", 0, 0.4352, 0.25], ["Se", "8f", 0, 0.2681, 0.6124]], "relaxed_in": "r²SCAN+rVV10", "starting_structure": "a calculated one from the Alexandria database"}, "values": {"mean_charges_e": {"Ba": 1.45, "Y": 1.97, "Se": -1.35}, "charges_of_unlike_sites_e": {"Se1": -1.4, "Se2": -1.32, "Se3": -1.34}, "mean_basin_volumes_Å3": {"Ba": 26.8, "Y": 15.3, "Se": 36.1}}, "ground_state": {"method": "r²SCAN+rVV10", "program": "our DFT code", "energy_above_hull_meV_per_atom": 27, "magnetic_order": "none"}, "notes_on_the_results": {"notes": ["The remaining notes are on the crystal's structure and ground state.", "The crystal lies 27 meV per atom above another structure of this formula, one from the Materials Project in space group Pnma."]}, "run_times": {"this_property": ["Our DFT code, r²SCAN+rVV10 single point with Bader charges (14 atoms, 96 k-points): 45 s on 4 vCPUs (AMD EPYC)."]}}